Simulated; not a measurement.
{"formula": "Zr3Ni4Al2", "space_group": "C2/m", "property": "electric field gradients and quadrupole couplings", "method": {"name": "r²SCAN", "program": "our DFT code", "known_error": "In our tests on 74 crystals, 83 quadrupole couplings of various elements lay typically 10% from the measured ones, and within 25% four times in five, though small ones can be far off."}, "notes": ["The gradients are for atoms at rest. Vzz is the tensor's principal value of largest size. A coupling is the size of eQVzz/h, for the isotope's tabulated quadrupole moment Q (Stone, IAEA, INDC(NDS)-0833, 2021). A site's number counts its element's sites in the structure's order."], "caution": "Some of these results are doubtful; see the notes after them.", "values": {"sites": {"Zr1": {"Vzz_1e21_V_per_m2": -6.57, "asymmetry": 0.72, "isotope": "91Zr", "quadrupole_coupling_size_MHz": 28.0, "highest_NQR_line_MHz": 7.75}, "Zr2": {"Vzz_1e21_V_per_m2": 2.65, "asymmetry": 0.7, "isotope": "91Zr", "quadrupole_coupling_size_MHz": 11.3, "highest_NQR_line_MHz": 3.14}, "Ni1": {"Vzz_1e21_V_per_m2": 5.75, "asymmetry": 0.04, "isotope": "61Ni", "quadrupole_coupling_size_MHz": 22.5, "highest_NQR_line_MHz": 11.3}, "Ni2": {"Vzz_1e21_V_per_m2": 4.73, "asymmetry": 0.25, "isotope": "61Ni", "quadrupole_coupling_size_MHz": 18.5, "highest_NQR_line_MHz": 9.36}, "Al": {"Vzz_1e21_V_per_m2": 3.56, "asymmetry": 0.16, "Vzz_axis": "at 71° to its shortest bond (to Ni)", "isotope": "27Al", "quadrupole_coupling_size_MHz": 12.6, "highest_NQR_line_MHz": 3.76}}}, "structure": {"cell": {"a": 8.903, "b": 4.033, "c": 7.848, "beta": 94.57}, "sites": [["Zr", "2a", 0, 0, 0], ["Zr", "4i", 0.3709, 0, 0.6109], ["Ni", "4i", 0.0814, 0, 0.632], ["Ni", "4i", 0.2842, 0, 0.9106], ["Al", "4i", 0.3248, 0, 0.2147]], "relaxed_in": "r²SCAN", "starting_structure": "a calculated one from the Alexandria database"}, "ground_state": {"method": "r²SCAN", "program": "our DFT code", "energy_above_hull_meV_per_atom": 88, "magnetic_order": "none"}, "notes_on_the_results": {"notes": ["By Löwdin's projections, Al's p orbital along the axis of Vzz holds 0.84 electrons, and the two across it 0.94 each on average. These counts move charge from anions to cations, so they compare only between sites with like neighbours, and to about 0.03 electron. In our tests an imbalance of under 0.2 electron followed the gradient poorly.", "The gradient at Ni1 and Ni2 is less sure than the known error says. In our repeats of gradients over 0.3 × 10²¹ V/m² that passed our other checks, our DFT code's and VASP's sizes differed by over a quarter at 17 of 48 sites of Ni and 12 of 44 of Ir, against 4% of all others.", "At Zr1, Zr2, Ni1 and Ni2, a coarser mesh of k-points may change the gradient by up to a quarter, or by 0.04 × 10²¹ V/m² where it is small."]}, "run_times": {"this_property": ["Our DFT code, r²SCAN single point with electric field gradients, 2 runs (9 atoms): 32 s (1,470 k-points) and 38 s (2,916 k-points) on 16 vCPUs (Intel Xeon).", "Our DFT code, r²SCAN single point (9 atoms, 675 k-points): 20 s on 16 vCPUs (Intel Xeon).", "Together these used 24 vCPU-minutes."]}}